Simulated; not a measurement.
{"series": "The asymmetric 38.2° tilt boundary about [111], (0 1 -1)/(-5 8 -3) in cubic conductors", "what_changes": "the conductor", "about": "These values are gathered from the members' own records, and the series may have further members that aren't given here. A pair of members is compared in the methods that have both. The methods disagree on it if two put it in opposite orders, each by more than any stated margin, and it's otherwise too close to tell if one is within that margin. Signs are counted likewise. A percentage is null where the mean size is within the margin. Agreement between methods doesn't show that they're right.", "quantities": [{"quantity": "the specific resistance at 300 K, in fΩ m²", "methods_and_checks": ["Plane-wave DFT, of one flat boundary in a small repeat, which r²SCAN relaxed from learned potentials' proposals. A resistance is from the Landauer transmission, and leaves out the perfect crystals' ballistic one. This method missed its lab check. As a share of what measured polycrystals show for each boundary crossed, which is itself uncertain by up to twofold, the median resistance of three to five clean general boundaries was about 110% in Al, 30% in Cu and 30% in Ni. Against less certain measurements it was about 110% in Ag, 50% in Au and 90% in Mo. In Zn the search gave too few boundaries to compare. Earlier studies by this method missed too, as real boundaries in bulk metals resisted more than the calculated ones. These energies haven't been compared with measurements."], "members": [{"member": "Cu (fcc)", "r²SCAN": 0.186, "PBEsol": 0.186, "LAK": 0.191}, {"member": "Ir (fcc)", "r²SCAN": 0.716, "PBEsol": 0.696, "LAK": 0.761, "PBEsol+SOC": 0.729}, {"member": "Rh (fcc)", "note": "In r²SCAN another form, within 0.05 J/m² of this one, resists 8% less.", "r²SCAN": 0.494, "PBEsol": 0.502, "LAK": 0.482}], "agreement": {"margin": 0.02, "all methods": {"on_each_member's_sign": {"agree": 3, "disagree": 0}, "on_each_pair's_order": {"agree": 3, "disagree": 0}}, "PBEsol against r²SCAN": {"on_each_member's_sign": {"agree": 3, "disagree": 0}, "on_each_pair's_order": {"agree": 3, "disagree": 0}, "mean_difference": -0.004, "mean_absolute_difference_as_percent_of_the_mean_size": 2.0, "mean_absolute_difference_in_changes_between_members_as_percent_of_their_mean_size": 5.3}, "LAK against r²SCAN": {"on_each_member's_sign": {"agree": 3, "disagree": 0}, "on_each_pair's_order": {"agree": 3, "disagree": 0}, "mean_difference": 0.0127, "mean_absolute_difference_as_percent_of_the_mean_size": 4.4, "mean_absolute_difference_in_changes_between_members_as_percent_of_their_mean_size": 10.8}}}, {"quantity": "the energy, in J/m²", "methods_and_checks": ["Plane-wave DFT, of one flat boundary in a small repeat, which r²SCAN relaxed from learned potentials' proposals. A resistance is from the Landauer transmission, and leaves out the perfect crystals' ballistic one. This method missed its lab check. As a share of what measured polycrystals show for each boundary crossed, which is itself uncertain by up to twofold, the median resistance of three to five clean general boundaries was about 110% in Al, 30% in Cu and 30% in Ni. Against less certain measurements it was about 110% in Ag, 50% in Au and 90% in Mo. In Zn the search gave too few boundaries to compare. Earlier studies by this method missed too, as real boundaries in bulk metals resisted more than the calculated ones. These energies haven't been compared with measurements."], "members": [{"member": "Cu (fcc)", "r²SCAN": 0.97, "PBEsol": 1.01, "RPBE": 0.79}, {"member": "Ir (fcc)", "r²SCAN": 1.81, "PBEsol": 1.99, "RPBE": 1.66}, {"member": "Rh (fcc)", "note": "In r²SCAN another form, within 0.05 J/m² of this one, resists 8% less.", "r²SCAN": 1.56, "PBEsol": 1.76, "RPBE": 1.42}], "agreement": {"margin": 0.03, "all methods": {"on_each_member's_sign": {"agree": 3, "disagree": 0}, "on_each_pair's_order": {"agree": 3, "disagree": 0}}, "PBEsol against r²SCAN": {"on_each_member's_sign": {"agree": 3, "disagree": 0}, "on_each_pair's_order": {"agree": 3, "disagree": 0}, "mean_difference": 0.14, "mean_absolute_difference_as_percent_of_the_mean_size": 9.7, "mean_absolute_difference_in_changes_between_members_as_percent_of_their_mean_size": 19.0}, "RPBE against r²SCAN": {"on_each_member's_sign": {"agree": 3, "disagree": 0}, "on_each_pair's_order": {"agree": 3, "disagree": 0}, "mean_difference": -0.157, "mean_absolute_difference_as_percent_of_the_mean_size": 10.8, "mean_absolute_difference_in_changes_between_members_as_percent_of_their_mean_size": 4.8}}}]}